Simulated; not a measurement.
{"formula": "ScTaO4", "space_group": "C2/c", "property": "refractive index and optical absorption", "method": {"name": "r²SCAN by independent particles, moved to HSE06's gap, without excitons, local fields, phonons or spin–orbit coupling", "program": "dft", "known_error": "In our tests on 54 crystals with direct gaps over 1.2 eV, it missed the refractive index measured below the gap by 3% on average, while Abbe numbers were about a quarter too high, and absorption near the edge was often only half the measured."}, "notes": ["The onsets share the error of HSE06's gap. In our tests on 35 oxides of early transition metals to which it gave over 4 eV, HSE06's gap was always wider than the measured one, mostly an edge of absorption, by 1.0 eV on average.", "Coordinates of k are in the reciprocal axes of the conventional cell.", "The remaining notes are on the crystal's structure and ground state.", "In a wide-gap oxide of Ti, V, Nb, Ta, Mo or W, the gap in r²SCAN is typically 0 to 15% below the measured edge of absorption, by our tests."], "values": {"refractive_index_at_long_wavelengths": 2.13, "electronic_permittivity": 4.56, "refractive_index_at_589_nm": 2.18, "refractive_index_at_589_nm_by_polarisation": {"along b": 2.12, "at 59° from a": 2.16, "at 17° from c": 2.25}, "birefringence_at_long_wavelengths": 0.123, "birefringence_at_589_nm": 0.132, "abbe_number": 38, "onset_of_direct_absorption_at_1_per_μm_eV": 5.75, "onset_above_band_gap_eV": 0.31, "onset_of_direct_absorption_at_10_per_μm_eV": 5.94, "direct_absorption_at_589_nm_per_μm": 0, "efficiency_of_an_ideal_solar_cell_0.5_μm_thick_by_direct_absorption_percent": 0.0}, "structure": {"cell": {"a": 6.764, "b": 10.605, "c": 4.931, "beta": 131.73}, "sites": [["Sc", "4e", 0, 0.1337, 0.25], ["Ta", "4e", 0, 0.6047, 0.25], ["O", "8f", 0.1758, 0.2876, 0.67], ["O", "8f", 0.2486, 0.4665, 0.2367]], "relaxed_in": "r²SCAN", "starting_structure": "a calculated one from the Alexandria database"}, "ground_state": {"method": "r²SCAN", "program": "dft", "energy_above_hull_meV_per_atom": 52, "magnetic_order": "none"}, "notes_on_the_results": {"notes": ["Every transition is moved up by 1.14 eV, which makes the least direct gap 5.57 eV, as in HSE06. The band gap in HSE06 is 5.44 eV, and without phonons nothing is absorbed between the two.", "The transition across r²SCAN's least direct gap, at the zone-boundary point k = (0, 1, 0), is forbidden or nearly so: its Kane energy 2|p|²/m is under 0.01 eV. The first transition at that point whose mean Kane energy is 1 eV or more lies 0.20 eV higher.", "Some polarisation reaches 1 per μm at 5.68 eV, and at 5.79 eV all of them do, a spread of 0.11 eV. The first polarisation lies nearly perpendicular to the bc plane and the last at 11° from a, 60° apart.", "Up to 13 eV, the mean ε₂, smoothed, has a peak of 7.5 at 8.0 eV.", "The remaining notes are on the crystal's structure and ground state.", "The crystal lies 52 meV per atom above another structure of this formula, one from the Materials Project in space group P2/c."]}, "run_times": {"this_property": ["HSE06 single point with band energies (12 atoms, 45 k-points, bands at 8 k-points): 17 s on 16 vCPUs (AMD EPYC).", "r²SCAN single point with independent-particle optics, 2 runs (12 atoms, 128 k-points): 12 s (1 k-point for the optics, 40 empty bands) and 4.7 min (52 empty bands) on 4 vCPUs (AMD EPYC).", "Together these used 24 vCPU-minutes."]}}